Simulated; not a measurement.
{"formula": "MgIn2Sn", "space_group": "P4mm", "property": "surface energy and work function", "of": {"face": "(0 0 1)", "terminations": ["In, with Mg at 2.14 Å beneath it as cut", "In, with Sn at 2.57 Å beneath it as cut"]}, "method": {"name": "r²SCAN on a slab", "program": "dft", "known_error": "In our r²SCAN tests, work functions were 0.2 eV too low on average and up to 0.7 (37 faces of 16 crystals), and five elements' mean surface energies within 21% of measurement; compounds' are untested."}, "notes": ["The surface stress is rough: in our test on one face of a metal, it went from 0.8 to 1.9 N/m with the mesh and the thickness.", "The cut breaks 37.2 In–In (3.39 Å) bonds per nm², for the two new faces together.", "The slab's two sides differ, so its energy and stress are their means, and any pair of numbers is in the order of the terminations.", "The slab is bare and stoichiometric. A learned potential (PET-OMat) chose its cut and starting positions, from which r²SCAN relaxed it, with its middle held. A reconstruction may have been missed, and no other thickness was tried.", "The values leave out spin–orbit coupling.", "The remaining notes are on the crystal's structure and ground state.", "r²SCAN puts grey tin, the reference for Sn, about 0.1 eV per atom too far below white tin, the metal (against the real difference in Mehl et al., arXiv:2010.07168). So a metal's formation energy can be about 0.1 eV too high for each Sn atom, as our fit to measured intermetallics also finds, with a wide scatter. That changes its energy above the hull only where elemental Sn is a competing phase."], "values": {"mean_surface_energy_J_per_m2": 0.4, "work_function_eV": [4.2, 3.8], "mean_tensile_surface_stress_averaged_over_directions_N_per_m": 0.9, "outer_atoms_move_out_from_slab_middle_A": [{"In": 0.04}, {"In": -0.03}]}, "structure": {"cell": {"a": 3.281, "c": 9.302}, "sites": [["Mg", "1a", 0, 0, 0], ["In", "1a", 0, 0, 0.5047], ["In", "1b", 0.5, 0.5, 0.7701], ["Sn", "1b", 0.5, 0.5, 0.2285]], "relaxed_in": "r²SCAN", "starting_structure": "a calculated one from the Alexandria database", "slab": {"atoms": 8, "thickness_A": 18.6, "surface_cell": {"a": 3.28, "b": 3.28, "gamma": 90.0}}}, "ground_state": {"method": "r²SCAN", "program": "dft", "energy_above_hull_meV_per_atom": 90, "magnetic_order": "none"}, "notes_on_the_results": {"notes": ["Another cut of this face gives 0.31 J/m², as the mean of its two sides."]}, "run_times": {"this_property": ["The learned potential PET-OMat, first guess at the structure, which DFT may not use (4 atoms): 10 s on 4 vCPUs (AMD EPYC).", "The learned potential PET-OMat, screening and relaxations of candidate slabs, 3 runs (at most 112 atoms): from 46 s (1 face) to 3.8 min (14 faces) on 16 vCPUs, summing to 5.5 min.", "r²SCAN relaxation in a fixed cell, 2 runs (8 atoms, 121 k-points, cell with vacuum, 4 steps): 14 to 15 s each on 4 vCPUs (Intel Xeon).", "r²SCAN relaxation in a fixed cell, 4 runs (cell with vacuum): from 47 s (20 atoms, 44 k-points, 4 steps) to 3.0 min (40 atoms, 22 k-points, 8 steps) on 16 vCPUs (Intel Xeon), summing to 6.2 min.", "r²SCAN single point, 6 runs: from 18 s (4 atoms, 2,023 k-points) to 68 s (8 atoms, 1,020 k-points) on 4 vCPUs (Intel Xeon), summing to 4.0 min.", "r²SCAN single point, 4 runs (cell with vacuum): from 29 s (20 atoms, 102 k-points) to 52 s (40 atoms, 51 k-points) on 16 vCPUs (AMD EPYC), summing to 2.8 min.", "Together these used 4.2 vCPU-hours.", "These runs were for 6 cuts of its faces together."]}}